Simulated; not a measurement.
{"material": "Au(111) on Ta₃N₅(110) (pseudobrookite structure)", "family": "metal films on covalent crystals", "design": {"metal": "Au(111)", "substrate": "Ta3N5(110)"}, "interface": "Au(111) on Ta₃N₅(110) (pseudobrookite structure)", "metal_structure": "fcc", "model": "A clean film on a clean face, at 0 K. It is strained to a common cell with at least six of its atoms to a layer, and never to a smaller one or a multiple of that, even where the two lattices match, so it usually meets the face at many different sites. The work of adhesion is the work to part them, or twice the metal's surface energy if that is less. The contact angle follows from it by the Young–Dupré equation.", "method": "r²SCAN+rVV10 with PAW at 450 eV, in the DFT code. The learned potential PET-MAD searched for the face's reconstruction and the film's placing, and DFT relaxed the lowest that it found, with the ceramic's lower half held and the film's outer layers rigid. There is no dipole correction. Each material's crystal and surface energy, and an insulator's band edges, were calculated once beforehand, and aren't among this design's timed runs.", "check_against_measurements": {"summary": "This method failed its check. The work of adhesion was compared with published wetting, mostly read at second hand. Nearly all is of liquid drops, whose works were divided by 0.78, the median ratio of the liquids' measured tensions to the calculated surface energies. On 27 pairs, changes were 0.65 J/m² off, where 0.45 was allowed and predicting none gives 0.61, and the values were 0.7 J/m² too high on average, perhaps because the measured faces were oxidised. Changes of metal on one crystal were 0.44 off, against 0.70, and changes of crystal 0.92, against 0.36. The angle was not scored, and the height and the barrier are unchecked. Only six of the listed crystals were compared, and no film of Sb, Bi or a compound.", "properties": {}}, "warnings": ["A barrier below about 1 eV may be no barrier at all, since r²SCAN's Fermi level stops near its own conduction edge, which lies up to 0.8 eV below HSE06's."], "work_of_adhesion_J_per_m2": 1.05, "work_to_part_J_per_m2": 1.05, "work_to_part_before_sides_relax_J_per_m2": 1.2, "work_to_part_by_PET_MAD_J_per_m2": 0.4, "given_back_as_sides_relax_J_per_m2": {"film": 0.02, "ceramic": 0.13}, "contact_angle_degrees": 98, "metal_surface_energy_J_per_m2": 1.22, "ceramic_surface_energy_mean_of_both_faces_J_per_m2": 1.48, "first_layer_above_highest_ceramic_atom_angstrom": 2.17, "first_layer_to_nearest_ceramic_atom": {"Au–N": {"least_angstrom": 2.27, "mean_angstrom": 2.94, "film_atoms": 8, "film_atoms_near_the_least": 3, "near_means_within_angstrom": 0.35}, "Au–Ta": {"least_angstrom": 2.78, "mean_angstrom": 3.36, "film_atoms": 8, "film_atoms_near_the_least": 3, "near_means_within_angstrom": 0.35}}, "in_the_top_angstrom_of_a_cell_of_the_bare_face": "5 N and 3 Ta", "area_angstrom2": 56.2, "film_principal_strains": [0.0225, -0.0559], "angle_as_laid_between_film_shortest_in_plane_bond_and_face_shortest_repeat_degrees": 0.0, "k_mesh": [5, 3, 1], "electron_barrier_with_HSE06_edges_eV": 0.63, "ceramic_HSE06_gap_on_its_mesh_eV": 2.29, "barrier_range_over_the_middle_atoms_eV": 0.11, "barrier_definition": "The bulk's HSE06 conduction edge, lined up on the electrostatic potential at the slab's middle atoms, less the slab's r²SCAN+rVV10 Fermi level. The range is the span of those atoms' line-ups. That span is between single sites of a thin, relaxed slab, and isn't the mean's error. In 173 test designs the innermost atoms alone moved the mean by at most about 0.25 eV.", "bulk_HSE06_and_r2SCAN_edges_seconds_on_16_CPUs": 50, "crystals": ["Ta₃N₅ is indexed in Cmcm, with a = 3.869 Å, b = 10.242 Å, c = 10.269 Å, as DFT relaxed it. It started from the Crystallography Open Database's entry 1005006, which PET-MAD relaxed first."], "structure_relaxed_by_PET_MAD": {"cell_angstrom": [[0.0, 5.474, 0.0], [-10.269, 0.0, 0.0], [0.0, 0.0, 30.0]], "elements": ["N", "N", "N", "Ta", "Ta", "Ta", "N", "N", "N", "N", "Ta", "Ta", "Ta", "N", "N", "N", "N", "N", "N", "Ta", "Ta", "Ta", "N", "N", "N", "N", "Ta", "Ta", "Ta", "N", "N", "N", "N", "N", "N", "Ta", "Ta", "Ta", "N", "N", "N", "N", "Ta", "Ta", "Ta", "N", "N", "N", "Au", "Au", "Au", "Au", "Au", "Au", "Au", "Au", "Au", "Au", "Au", "Au", "Au", "Au", "Au", "Au", "Au", "Au", "Au", "Au", "Au", "Au", "Au", "Au", "Au", "Au", "Au", "Au", "Au", "Au", "Au", "Au"], "positions_angstrom": [[-0.776, 0.036, 5.5], [-4.36, 0.037, 5.501], [-7.702, 4.826, 5.829], [-2.567, 4.678, 6.057], [-5.754, 4.143, 6.212], [-9.651, 4.142, 6.213], [-1.256, 3.118, 6.431], [-3.881, 3.115, 6.414], [-9.062, 2.206, 6.679], [-6.342, 2.207, 6.684], [-4.527, 1.451, 7.017], [-0.609, 1.45, 7.02], [-7.702, 0.859, 7.236], [-2.568, 0.352, 7.558], [-9.551, 5.156, 7.774], [-5.855, 5.155, 7.775], [-0.764, 1.585, 9.109], [-4.371, 1.586, 9.109], [-7.702, 0.893, 9.326], [-2.568, 0.529, 9.588], [-5.751, 5.379, 9.769], [-9.652, 5.379, 9.769], [-1.223, 4.551, 10.082], [-3.912, 4.551, 10.082], [-9.045, 3.648, 10.397], [-6.36, 3.647, 10.396], [-4.524, 2.813, 10.677], [-0.61, 2.812, 10.678], [-7.701, 2.182, 10.915], [-2.567, 1.822, 11.149], [-9.494, 1.151, 11.38], [-5.908, 1.152, 11.379], [-0.751, 3.049, 12.715], [-4.382, 3.05, 12.714], [-7.701, 2.356, 12.998], [-2.566, 1.89, 13.21], [-5.747, 1.268, 13.45], [-9.65, 1.268, 13.451], [-1.21, 0.512, 13.755], [-3.917, 0.513, 13.756], [-9.028, 5.059, 14.062], [-6.371, 5.059, 14.061], [-4.486, 4.098, 14.294], [-0.644, 4.099, 14.293], [-7.699, 3.573, 14.51], [-2.565, 3.41, 14.681], [-9.548, 2.644, 14.991], [-5.851, 2.645, 14.99], [-5.086, 4.968, 17.161], [-12.825, 3.551, 17.099], [-10.277, 4.961, 17.152], [-7.69, 3.604, 17.322], [-5.16, 7.685, 17.146], [-12.82, 6.286, 17.137], [-10.233, 7.677, 17.149], [-7.692, 6.304, 17.232], [-5.972, 6.343, 19.658], [-13.677, 4.959, 19.646], [-11.128, 6.35, 19.62], [-8.569, 4.97, 19.715], [-5.974, 3.602, 19.701], [-13.709, 7.703, 19.565], [-11.153, 3.597, 19.617], [-8.577, 7.702, 19.696], [-6.85, 7.712, 22.133], [-4.283, 6.343, 22.133], [-11.984, 7.712, 22.133], [-9.417, 6.343, 22.133], [-6.85, 4.974, 22.133], [-4.283, 3.606, 22.133], [-11.984, 4.974, 22.133], [-9.417, 3.606, 22.133], [-5.138, 4.974, 24.5], [-12.84, 3.606, 24.5], [-10.273, 4.974, 24.5], [-7.706, 3.606, 24.5], [-5.138, 7.712, 24.5], [-12.84, 6.343, 24.5], [-10.273, 7.712, 24.5], [-7.706, 6.343, 24.5]]}, "structure_relaxed_by_DFT": {"cell_angstrom": [[0.0, 5.474, 0.0], [-10.269, 0.0, 0.0], [0.0, 0.0, 30.0]], "elements": ["N", "N", "N", "Ta", "Ta", "Ta", "N", "N", "N", "N", "Ta", "Ta", "Ta", "N", "N", "N", "N", "N", "N", "Ta", "Ta", "Ta", "N", "N", "N", "N", "Ta", "Ta", "Ta", "N", "N", "N", "N", "N", "N", "Ta", "Ta", "Ta", "N", "N", "N", "N", "Ta", "Ta", "Ta", "N", "N", "N", "Au", "Au", "Au", "Au", "Au", "Au", "Au", "Au", "Au", "Au", "Au", "Au", "Au", "Au", "Au", "Au", "Au", "Au", "Au", "Au", "Au", "Au", "Au", "Au", "Au", "Au", "Au", "Au", "Au", "Au", "Au", "Au"], "positions_angstrom": [[-0.776, 0.036, 5.5], [-4.36, 0.037, 5.501], [-7.702, 4.826, 5.829], [-2.567, 4.678, 6.057], [-5.754, 4.143, 6.212], [-9.651, 4.142, 6.213], [-1.256, 3.118, 6.431], [-3.881, 3.115, 6.414], [-9.062, 2.206, 6.679], [-6.342, 2.207, 6.684], [-4.527, 1.451, 7.017], [-0.609, 1.45, 7.02], [-7.702, 0.859, 7.236], [-2.568, 0.352, 7.558], [-9.551, 5.156, 7.774], [-5.855, 5.155, 7.775], [-0.764, 1.585, 9.109], [-4.371, 1.586, 9.109], [-7.702, 0.893, 9.326], [-2.568, 0.529, 9.588], [-5.751, 5.379, 9.769], [-9.652, 5.379, 9.769], [-1.223, 4.551, 10.082], [-3.912, 4.551, 10.082], [-9.04, 3.644, 10.388], [-6.362, 3.645, 10.39], [-4.532, 2.818, 10.688], [-0.601, 2.818, 10.687], [-7.701, 2.198, 10.921], [-2.566, 1.839, 11.135], [-9.5, 1.149, 11.364], [-5.901, 1.148, 11.365], [-0.741, 3.011, 12.713], [-4.386, 3.015, 12.714], [-7.699, 2.32, 12.974], [-2.564, 1.872, 13.189], [-5.737, 1.255, 13.421], [-9.662, 1.255, 13.418], [-1.212, 0.476, 13.74], [-3.916, 0.476, 13.736], [-9.022, 5.026, 14.008], [-6.373, 5.031, 14.023], [-4.493, 4.089, 14.298], [-0.634, 4.088, 14.295], [-7.701, 3.548, 14.492], [-2.562, 3.338, 14.654], [-9.537, 2.597, 14.952], [-5.858, 2.6, 14.952], [-5.062, 4.969, 17.132], [-12.829, 3.54, 17.002], [-10.28, 4.956, 17.106], [-7.686, 3.637, 17.271], [-5.166, 7.691, 17.076], [-12.812, 6.272, 17.082], [-10.244, 7.678, 17.076], [-7.692, 6.324, 17.216], [-5.967, 6.36, 19.58], [-13.675, 4.971, 19.577], [-11.131, 6.366, 19.536], [-8.586, 4.985, 19.636], [-5.973, 3.618, 19.615], [-13.707, 7.717, 19.474], [-11.158, 3.609, 19.529], [-8.573, 7.719, 19.609], [-6.867, 7.719, 21.989], [-4.3, 6.351, 21.989], [-12.001, 7.719, 21.989], [-9.434, 6.351, 21.989], [-6.867, 4.982, 21.989], [-4.3, 3.614, 21.989], [-12.001, 4.982, 21.989], [-9.434, 3.614, 21.989], [-5.155, 4.982, 24.356], [-12.857, 3.614, 24.356], [-10.29, 4.982, 24.356], [-7.722, 3.614, 24.356], [-5.155, 7.719, 24.356], [-12.857, 6.351, 24.356], [-10.29, 7.719, 24.356], [-7.722, 6.351, 24.356]]}, "run_times": ["search of a film's placings with PET-MAD (80 atoms): 64 s on 16 vCPUs (AMD EPYC).", "r²SCAN+rVV10 relaxation of a slab, 5 runs (32 to 80 atoms): 48 to 270 s each on 16 vCPUs (AMD EPYC, Intel Xeon).", "r²SCAN+rVV10 levels of a slab (80 atoms): 95 s on 16 vCPUs (AMD EPYC)."]}